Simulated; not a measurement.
{"formula": "SrCa2V2O8", "space_group": "R-3", "property": "surface energy and band edges", "of": {"face": "(0 1 -1 2)", "termination": "O, with Ca at 0.25 Å beneath it as cut"}, "method": {"name": "r²SCAN on a slab, with HSE06 for the band edges that are marked so", "program": "dft", "known_error": "In our tests on ten faces, ionisation energies were on average 0.4 eV off in HSE06 and 0.8 in r²SCAN, and up to 1.1 and 1.7 too low (MgO), and seven faces' affinities 0.3 and 0.4 eV off on average, and up to 0.9 and 1.2; the surface energy is untested."}, "notes": ["The band edges are the crystal's own, and leave out the face's states in the gap.", "The cut breaks 15.1 Ca–O (2.37 to 2.47 Å) and 5.0 Sr–O (2.60 Å) bonds per nm², besides 5.0 Sr–O (3.19 Å) contacts, for the two new faces together.", "The slab is bare and stoichiometric. A learned potential (PET-OMat) chose its cut and starting positions, from which r²SCAN relaxed it, with its middle held. A reconstruction may have been missed.", "The remaining notes are on the crystal's structure and ground state.", "In our tests on thirteen oxides of pentavalent V, the gap in r²SCAN was from 13% narrower than the measured one to 30% wider, and more often wider."], "values": {"surface_energy_J_per_m2": 0.8, "ionisation_energy_eV": 6.89, "electron_affinity_eV": 2.8, "ionisation_energy_hse06_eV": 7.63, "electron_affinity_hse06_eV": 2.31, "gap_at_face_eV": 3.51, "filled_surface_states_above_valence_top_eV": 0.57, "tensile_surface_stress_averaged_over_directions_N_per_m": 0.6, "outer_atoms_move_out_from_slab_middle_A": {"O": 0.18}}, "structure": {"cell": {"a": 5.518, "c": 19.304}, "sites": [["Sr", "3a", 0, 0, 0], ["Ca", "6c", 0, 0, 0.1988], ["V", "6c", 0, 0, 0.4084], ["O", "6c", 0, 0, 0.3213], ["O", "18f", 0.0032, 0.427, 0.2296]], "relaxed_in": "r²SCAN", "starting_structure": "a calculated one, made by putting other elements into a structure from the Materials Project or the Crystallography Open Database and relaxing it with the learned potential PET-OMat", "slab": {"atoms": 65, "thickness_A": 21.4, "surface_cell": {"a": 5.52, "b": 7.18, "gamma": 90.0}}}, "ground_state": {"method": "r²SCAN", "program": "dft", "energy_above_hull_meV_per_atom": 0, "magnetic_order": "none"}, "run_times": {"this_property": ["The learned potential PET-OMat, first guess at the structure, which DFT may not use (13 atoms): 10 s on 4 vCPUs (AMD EPYC).", "The learned potential PET-OMat, screening and relaxations of candidate slabs, 3 runs (at most 128 atoms): from 2.5 min (1 face) to 8.7 min (15 faces) on 16 vCPUs (AMD EPYC), summing to 14 min.", "r²SCAN relaxation in a fixed cell, 6 runs (cell with vacuum): from 7 s (26 atoms, 9 k-points, 5 steps) to 42 s (65 atoms, 9 k-points, 6 steps) on 16 vCPUs (AMD EPYC), summing to 2.5 min.", "r²SCAN single point, 5 runs (cell with vacuum): from 15 s (39 atoms, 12 k-points) to 31 s (65 atoms, 12 k-points) on 16 vCPUs (AMD EPYC), summing to 1.9 min.", "r²SCAN single point, 7 runs: from 5 s (13 atoms, 4×4×4 k-mesh) to 27 s (39 atoms, 6 k-points, cell with vacuum) on 4 vCPUs (AMD EPYC), summing to 88 s.", "r²SCAN single point with band energies, 3 runs (cell with vacuum): from 17 s (39 atoms, 16 k-points, bands at 14 k-points) to 75 s (65 atoms, 12 k-points, bands at 29 k-points) on 16 vCPUs (AMD EPYC), summing to 2.7 min.", "r²SCAN single point with band energies, 2 runs (13 atoms, bands at 1 k-point): 5 s (32 k-points) and 6 s (50 k-points) on 4 vCPUs (AMD EPYC).", "HSE06 single point with band energies (13 atoms, 32 k-points, bands at 2 k-points): 16 s on 16 vCPUs (AMD EPYC).", "HSE06 single point, 3 runs (cell with vacuum): from 22 s (26 atoms, 9 k-points) to 94 s (52 atoms, 6 k-points) on 16 vCPUs (AMD EPYC), summing to 2.9 min.", "Together these used 6.6 vCPU-hours.", "These runs were for 3 cuts of its faces together."]}}